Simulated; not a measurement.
{"formula": "La3ScO6", "space_group": "R-3", "property": "spin–orbit splittings at the band edges", "method": {"name": "r²SCAN with spin–orbit coupling", "program": "dft", "known_error": "In our tests on 11 semiconductors with no atom heavier than tellurium, r²SCAN's split-off energies were typically 5% under the measured ones (in Carrier and Wei, arXiv:cond-mat/0403409), while its gaps are usually too narrow, and its spin splittings have had only one test against measurement (Sakano et al., arXiv:1205.3005)."}, "notes": ["The bands, and so the gap, were made self-consistent with spin–orbit coupling, with no atom moved.", "The crystal has an inversion, which with time reversal keeps every level twofold, so no band's spins are split.", "Coordinates of k are in the reciprocal axes of the conventional cell.", "The remaining notes are on the crystal's structure and ground state.", "The gap in r²SCAN is typically 20 to 30% too narrow, by our tests."], "caution": "The crystal's structure or ground state is in some doubt; see the notes after the results.", "values": {"r²SCAN_gap_without_the_coupling_eV": 4.52, "r²SCAN_gap_with_the_coupling_eV": 4.51, "valence_top_at": "near k = (0.08, 0.33, 0.09)", "conduction_bottom_at": "Γ", "valence_spin_splitting_meV": 0, "valence_spin_splitting_coefficient_α_eV_Å": 0, "conduction_spin_splitting_meV": 0, "conduction_spin_splitting_coefficient_α_eV_Å": 0}, "structure": {"cell": {"a": 10.007, "c": 11.427}, "sites": [["La", "18f", 0.0406, 0.2668, 0.2045], ["Sc", "3a", 0, 0, 0], ["Sc", "3b", 0, 0, 0.5], ["O", "18f", 0.027, 0.1814, 0.8865], ["O", "18f", 0.0309, 0.2025, 0.4056]], "relaxed_in": "r²SCAN", "starting_structure": "a calculated one from the Materials Project"}, "ground_state": {"method": "r²SCAN", "program": "dft", "energy_above_hull_meV_per_atom": 44, "magnetic_order": "none"}, "notes_on_the_results": {"notes": ["Without the coupling, the conduction edge at Γ has three levels within 184 meV. With it, the second pair of levels there lies 183 meV higher than the first, and the third 185 meV higher. The closest fit to one threefold level has a split-off energy of 1.7 meV. That doesn't count as a value, since they may be unrelated f levels of La.", "Without the coupling, the valence edge isn't a threefold level that lies clear of the other bands, so it gets no split-off energy.", "The remaining notes are on the crystal's structure and ground state.", "Learned potentials relaxed some other structures of this formula and put them higher, and DFT didn't calculate them, so one may still be lower."]}, "run_times": {"this_property": ["r²SCAN+SOC single point with band energies (20 atoms, 32 k-points, with a search for the band edges): 4.0 min on 16 vCPUs (AMD EPYC)."]}}